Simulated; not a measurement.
{"formula": "BaNiIn2", "space_group": "Cmcm", "property": "optical response and colour of a metal", "method": {"name": "r²SCAN", "program": "dft", "known_error": "In our tests on 21 metals, its reflectance near 633 nm missed the measured one by 4 percentage points in the median, but by 19 to 28 in copper, TiN and AuAl₂, and in an earlier test by 38 in VN."}, "notes": ["The spectrum is that of independent particles, without local fields or spin–orbit coupling. The free electrons' damping isn't calculated, but taken as 0.1 eV. The transitions between bands are smeared by 0.1 eV, and their lifetimes, which would smooth peaks and dips, are left out.", "A reflectance is a flat surface's at normal incidence, and the colour is that of its mirror reflection in daylight. They and ε are means over polarisations. The film is free-standing and has that mean ε, and the sunlight is AM1.5G. The sphere is far smaller than the wavelength, and a value for a range is a mean over photon energy. The dip is the lowest clear local minimum from 390 to 750 nm, and its place is only rough.", "The lowest plasmon is taken as the first energy at which ε₁ rises through zero with an ε₂ under 2, or under 5 if that zero is sharp. The strongest peak of energy loss can lie far higher. Over 8 eV ε₁ often grazes zero, so the plasmon can be many eV wide, and another zero could have counted. Its energy hasn't been tested against measurement."], "values": {"unscreened_plasma_energy_of_free_electrons_eV": 3.6, "least_unscreened_plasma_energy_over_polarisations_eV": 3.03, "polarisation_of_plasmon_and_onset": "along c", "lowest_plasmon_eV": 10.33, "interband_onset_eV": null, "reflectance_percent": {"450 nm": 47, "550 nm": 44, "633 nm": 46, "650 nm": 48}, "permittivity_at_633_nm": {"ε1": -1.2, "ε2": 11}, "dip_in_reflectance": {"wavelength_nm": 580, "reflectance_percent": 42}, "interband_ε2": {"0.5 eV": 61, "0.75 eV": 44, "1 eV": 30, "1.25 eV": 21, "1.5 eV": 15, "2 eV": 10, "3 eV": 11, "5 eV": 5.8}, "plasmonic_quality_−ε1/ε2_at_633_nm": 0.11, "colour_CIELAB": {"L*": 72, "a*": 1, "b*": -3, "C*": 3}, "sunlight_absorbed_by_an_opaque_piece_percent": 44, "daylight_through_a_10_nm_film_percent": 36, "width_of_hyperbolic_range_eV": 0.0, "absorption_of_a_small_sphere_in_water_um2_per_um3": {"400 to 700 nm": 21, "700 to 1350 nm": 7.8}, "mean_interband_ε2_from_800_to_2500_nm": 33}, "structure": {"cell": {"a": 4.423, "b": 12.078, "c": 7.761}, "sites": [["Ba", "4c", 0, 0.0417, 0.25], ["Ni", "4c", 0, 0.7741, 0.25], ["In", "8f", 0, 0.3252, 0.0579]], "relaxed_in": "r²SCAN", "starting_structure": "a calculated one from the Alexandria database"}, "ground_state": {"method": "r²SCAN", "program": "dft", "energy_above_hull_meV_per_atom": 93, "magnetic_order": "none"}, "notes_on_the_results": {"notes": ["The free electrons' plasma energy is 3.60 eV (3.7 along a, 3.0 along b and 4.0 along c). The plasmon is given for light polarised along c, where the crystal conducts best. That polarisation's ε₁ first rises through zero at 1.81 eV, but with an ε₂ of 11 that is too damped to count as a plasmon. The lowest zero that is sharp, or has little loss, is the plasmon at 10.33 eV.", "Up to 8 eV, the mean ε₂ of the transitions between bands has a local peak of 14 at 2.5 eV. For light polarised along c, the ε₂ of the transitions between bands is already over 1 at 0.3 eV, the lowest energy that is looked at, so no onset is given. A clear window, in which it stays under 1 just above the plasmon, is looked for only where the plasmon lies under 5 eV.", "At 633 nm, by axis, ε is −2.1 + 11i along a, −3.5 + 12i along b and 2.0 + 10i along c. Depending on the polarisation, it reflects 48% along a, 52% along b and 40% along c, a contrast of 12 points.", "The absorption of a small sphere of it in water has no strong, clear peak between 0.5 and 5 eV, but rises to 88 μm² per μm³ by 5 eV. The sphere's plasmon needs ε₁ near −3.5 and a small ε₂.", "From 2.73 eV to 4.05 eV, ε₁ is negative for one polarisation and positive for another, and that is the widest of several such stretches. But to count as hyperbolic it has to be larger in size than ε₂ in both, and no such range is 0.05 eV wide. Within that stretch it comes nearest at 3.71 eV, where ε is −1.4 + 9.7i along a, 2.7 + 6.8i along b and −3.1 + 8.0i along c."]}, "run_times": {"this_property": ["r²SCAN single point with independent-particle optics (8 atoms, 300 k-points, 134 bands, k·p interpolation between the k-points): 2.2 min on 4 vCPUs (Intel Xeon)."]}}